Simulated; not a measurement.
{"formula": "Sc", "space_group": "P6_3/mmc", "property": "sound speeds, the Debye temperature, and rough estimates of the thermal conductivity", "method": {"name": "Christoffel's equation for sound, starting from the crystal as relaxed in r²SCAN+D4", "program": "dft", "run_in": "r²SCAN+D4", "by_quantity": ["Debye temperature, longitudinal speed of sound, transverse speed of sound: r²SCAN+D4, from the elastic constants"], "in_general": "The elastic constants, from strained cells in the ground state's own method, give the speeds and the Debye temperature. Cahill's model gives the conductivity of a glass, and Slack's formula a rough one for the crystal, with no scattering calculated and the anharmonicity guessed from Poisson's ratio. In our test on 51 measured crystals, with r²SCAN's elastic constants, Slack's was typically off by a factor of 2.6, either way. The ground state's own program gives the stresses. Our own scripts fit the elastic constants to them, and apply the published formulas."}, "values": {"longitudinal_sound_speed_of_a_polycrystal_in_km/s": 5.99, "shear_sound_speed_of_a_polycrystal_in_km/s": 3.53, "Debye_mean_of_the_sound_speeds_in_km/s": 3.9, "highest_sound_speed_in_any_direction_in_km/s": 6.46, "lowest_sound_speed_in_any_direction_in_km/s": 3.32, "acoustic_impedance_of_a_polycrystal_in_MRayl": 18.1, "Debye_temperature_from_the_elastic_constants_in_K": 399, "least_lattice_thermal_conductivity_at_300_K_by_Cahill's_model_in_W/(m_K)": 0.77, "lattice_thermal_conductivity_at_300_K_by_Slack's_formula_in_W/(m_K)": null}, "structure": {"cell": {"a": 3.277, "c": 5.316}, "sites": [["Sc", "2c", "1/3", "2/3", 0.25]], "relaxed_in": "r²SCAN+D4", "starting_structure": "a measured one from the Crystallography Open Database"}, "notes_on_the_results": {"notes": ["Sound, from the elastic constants by the DFT code's r²SCAN+D4: in a polycrystal 5.99 km/s lengthwise and 3.53 in shear, from a bulk modulus of 58.0 GPa, a shear modulus of 37.7 GPa and a density of 3.02 g/cm³. Its acoustic impedance is 18.1 MRayl.", "The three waves' speeds in km/s are 6.05, 3.44 and 3.32 along a; 6.46, 3.44 and 3.44 along c. Over all directions they range from 3.32 to 6.46.", "Debye temperature: 399 K, from a mean speed of 3.90 km/s, which is over the single crystal's directions and weights the slowest waves most.", "Cahill's model gives 0.77 W/(m K) at 300 K for the conductivity that its lattice would have as a glass, which is roughly the least that it could have.", "In r²SCAN+D4 it is a metal, whose electrons carry and scatter heat, so Slack's estimate is left out.", "A scan of these strained cells with the program dftd4 found no sharp step in D4."]}, "run_times": {"this_calculation": ["r²SCAN+D4 relaxation in a fixed cell for the elastic constants, 5 runs (2 atoms, 10,000 k-points, spin-polarised): from 9 s (1 step) to 3.4 min (4 steps) on 16 vCPUs, summing to 5.0 min.", "dftd4, D4 dispersion coefficients under strain (2 atoms): 1 s on 4 vCPUs (AMD EPYC).", "Together these used 79 vCPU-minutes."]}}